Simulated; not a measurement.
{"formula": "ZrGe", "space_group": "Pnma", "property": "Seebeck coefficient against doping and temperature", "of": {"carriers": "holes"}, "method": {"name": "Boltzmann equation at a constant relaxation time, on r²SCAN's bands with spin–orbit coupling", "program": "The DFT code and BoltzTraP2 26.3.1", "known_error": "In our tests on six undoped semimetals at 300 K, it had the wrong sign in four, and missed the measured coefficients by 9 to 177 μV/K. Our only test on a doped crystal whose bands overlap by over 0.1 eV in r²SCAN was Cu₃SbSe₄, which is really a semiconductor, and there it missed measured coefficients by up to 340 μV/K."}, "notes": ["BoltzTraP2 interpolated the bands from 792 k-points that symmetry leaves distinct, and misses further points near the edges by about 14 meV.", "Each mass is that of one parabolic band with as many holes and the same conductivity or Seebeck coefficient. Those are of the holes alone, and count the undoped crystal's own among them.", "The values without an axis are for grains of all orientations side by side.", "While one sign of carrier conducts, the coefficient depends on how the relaxation time changes with energy, and not on its length. The second set of values has scattering in proportion to the density of states, which in doped crystals missed measurements by more, nearly always falling short, and sometimes had the wrong sign. Among undoped semimetals it had the measured sign in CoSi, NbP, NbAs and TaAs, but on r²SCAN's bands not in Fe₂VAl.", "Doping only moves the Fermi level in the static crystal's bands, which is crude at 10²¹ per cm³. Phonon drag and polarons are left out, and whether the crystal can be so doped or so heated isn't calculated."], "caution": "Some of these results are doubtful; see the notes after them.", "structure": {"cell": {"a": 7.102, "b": 3.916, "c": 5.408}, "sites": [["Zr", "4c", 0.1773, 0.25, 0.1314], ["Ge", "4c", 0.0476, 0.25, 0.6532]], "relaxed_in": "r²SCAN", "starting_structure": "a calculated one from the Materials Project"}, "values": {"seebeck_coefficient_microvolt_per_K": null}, "ground_state": {"method": "r²SCAN", "program": "dft", "energy_above_hull_meV_per_atom": 0, "magnetic_order": "none"}, "notes_on_the_results": {"notes": ["The interpolation misses further points near the edges by about 14 meV, which is more than our check allows. So the figures are only a guide, and aren't counted as this crystal's values.", "The undoped crystal's own electrons and holes change the coefficient by 10 μV/K or more up to 10²¹ per cm³ at 300 K, up to 10²¹ at 600 K and up to 10²¹ at 900 K, and the second set's often at heavier doping and lower temperature too. Those values, of which some even have their sign reversed, hang on the overlap, and on giving electrons and holes the same relaxation time.", "The bands have an overlap of 0.58 eV, against an overlap of 0.61 eV without spin–orbit coupling. A narrow gap or an overlap can change much with the method, and these results with it.", "Within 0.3 eV of their top, the valence bands have maxima at a point near k = (0, 0.16, 0.46) (4 valleys) and at a point near k = (0.25, 0, 0.03) (2 valleys, 0.26 eV lower). Here k is in the reciprocal axes of the conventional cell. Valleys with a barrier of under 15 meV between them count as one.", "If the real crystal has a gap, even HSE06 may leave it too narrow or closed, since the structure was relaxed without one, which can move the bonds that set it.", "The undoped values hang on the overlap, and the coefficient above all on the assumption that electrons and holes have the same relaxation time.", "The highest power factor is sought among the dopings of 10¹⁷ to 10²¹ per cm³ that give the coefficient the carriers' own sign, and leave the Fermi level within 0.5 eV of the overlap. At 300, 600 and 900 K it is still rising at one of those limits. At 300, 600 and 900 K its coefficient is under 100 μV/K in size, so the carriers' own conduction of heat would leave a poor thermoelectric."]}, "run_times": {"this_property": ["r²SCAN+SOC single point with band energies, 4 runs (8 atoms, 360 k-points): from 31 s (bands at 60 k-points) to 3.4 min (bands at 268 k-points) on 16 vCPUs (AMD EPYC), summing to 7.6 min.", "BoltzTraP2, band interpolation and Boltzmann transport (8 atoms, 12 bands, 792 irreducible k-points): 28 s on 4 vCPUs (Intel Xeon).", "BoltzTraP2, band interpolation and search for valleys (8 atoms, 12 bands, 792 irreducible k-points): 24 s on 4 vCPUs (Intel Xeon).", "Together these used 2.1 vCPU-hours."]}}